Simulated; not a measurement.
{"formula": "SrSiO3", "space_group": "Pm-3m", "property": "point defect", "of": {"defect": "interstitial H"}, "method": {"name": "DD-RSH-CAM supercell at one k-point, with the atoms held where r²SCAN left them after a search in PBEsol, and corrected for its size", "program": "VASP 6.6.1, with our DFT code for the band gap and the permittivities, and pydefect 0.10.1 for the correction", "known_error": "Hydrogen's levels were 0.13 eV from measured ones on average in eight semiconductors, though in wide gaps it came out deep where a shallow state is also seen."}, "notes": ["Charges from +1 to −1 were calculated, in a supercell of 80 atoms whose images lie 10.3 Å apart. There, at one mean-value k-point, away from Γ, VASP relaxed ten defect structures with PBEsol, and then, with r²SCAN, the best at each charge that the defect held. A relaxation stops, often at its first step in the second functional, once it is predicted to gain under 4 meV more in the first or 8 meV in the second, and that gain is counted. One that runs out of steps may have up to 50 meV left. The size correction (after Kumagai and Oba) uses a static permittivity of 21.", "Only its likeliest places were calculated, so a lower one may have been missed. Only the nearest neighbours are listed, so longer bonds may be left out.", "In our tests on nine oxides of Zn, Cd or main-group metals, DD-RSH-CAM's gap was always wider than the measured one, by 0.7 eV on average. So this gap may be too wide, and levels may lie nearer one edge or both than is given.", "The remaining notes are on the crystal's structure and ground state.", "The gap in r²SCAN is typically 20 to 30% too narrow, by our tests."], "caution": "Some of these results are doubtful; see the notes after them.", "values": {"host_band_gap_eV": 6.14, "stable_charges": null, "transition_levels": [{"charges": "+1/-1", "above_valence_band_eV": null, "below_conduction_band_eV": null}]}, "structure": {"cell": {"a": 3.658}, "sites": [["Sr", "1a", 0, 0, 0], ["Si", "1b", 0.5, 0.5, 0.5], ["O", "3c", 0, 0.5, 0.5]], "relaxed_in": "r²SCAN", "starting_structure": "a calculated one from the Materials Project"}, "ground_state": {"method": "r²SCAN", "program": "our DFT code", "energy_above_hull_meV_per_atom": 278, "magnetic_order": "none"}, "notes_on_the_results": {"notes": ["VASP then ran DD-RSH-CAM on two of the defect's structures and on the perfect cell, with the atoms held. Those are the states that were stable in r²SCAN or might become so, and the hybrid hasn't tested any other charge. The valence-band top is the perfect cell's highest level, moved by r²SCAN's step from its k-point to the true top, and the gap of 6.1 eV is DD-RSH-CAM's by our DFT code. DD-RSH-CAM's share of exact exchange falls from 100% at short range to 27% at long range, which is the inverse of the crystal's electronic permittivity, and is half way between at 0.3 Å.", "As the Fermi level rises through the gap, the defect's charge seems to go from +1 to −1. (+1/−1) isn't settled: at a charge of 0, the search for a trapped electron found only one that has at most a quarter of its orbital on any one atom, and whose depth this method can't give. Such a carrier can still be a small polaron that one atom shares with its neighbours. By r²SCAN or r²SCAN+rVV10, with the self-interaction taken out, most that we examined had over two thirds of their orbital on seven atoms. Whatever that state's energy, the charges +1 and −1 cross 4.97 eV above the valence-band top and 1.17 eV below the conduction-band bottom, so the donor level is at least that deep. The charge of −1 may not be stable at all, since the state at a charge of 0 may lie lower.", "Counting from the valence-band top, the study from r²SCAN's energies, in HSE06's gap of 4.7 eV, has (+1/−1) unsettled at 4.20 eV.", "At a charge of +1, it has 1 O at 0.99 Å. At a charge of −1, it has 1 Si at 1.35 Å.", "At a charge of −1, DD-RSH-CAM leaves a force of 0.8 eV/Å, net of any in the perfect cell, on an atom, so that state might gain up to some tenths of an eV by relaxing.", "The remaining notes are on the crystal's structure and ground state.", "The crystal lies 278 meV per atom above another structure of this formula, a measured one (COD 2006166) in space group C2/c."]}, "run_times": {"this_property": ["Our DFT code, r²SCAN DFPT permittivity and Born charges with their ground state (5 atoms, 256 k-points, further k-points of its own for the field's response): 7 s on 4 vCPUs (Intel Xeon Platinum 8259CL).", "Our DFT code, RPA@r²SCAN dielectric matrix at one q-point with its ground state (5 atoms, 3×3×3 k-mesh, 439 empty bands, 150 eV screening cutoff): 4 s on 4 vCPUs (AMD EPYC).", "Our DFT code, DD-RSH-CAM single point (5 atoms, 5×5×5 k-mesh): 7 s on 16 vCPUs (AMD EPYC).", "Our DFT code, DD-RSH-CAM's screened stand-in single point with band energies (5 atoms, 5×5×5 k-mesh, bands at 1 k-point): 9 s on 16 vCPUs (AMD EPYC).", "Our DFT code, r²SCAN single point (5 atoms, 256 k-points): 5 s on 4 vCPUs (Intel Xeon Platinum 8259CL).", "Our DFT code, HSE06 single point with band energies (5 atoms, 5×5×5 k-mesh, bands at 1 k-point): 6 s on 16 vCPUs (AMD EPYC).", "Our DFT code, r²SCAN single point with band energies (5 atoms, 500 k-points, bands at 4 k-points): 5 s on 4 vCPUs (AMD EPYC).", "Our DFT code, r²SCAN DFPT Γ-point phonons, permittivity and Born charges with their ground state (5 atoms, 256 k-points, further k-points of its own for the field's response): 11 s on 4 vCPUs (AMD EPYC).", "pydefect, finite-size charge corrections, 16 runs: 2 s each on 4 vCPUs (Intel Xeon), summing to 32 s.", "Its runs, timed or not, include those on the perfect crystal, and the semilocal search for the defect's structures."]}}